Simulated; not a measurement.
{"formula": "Sc6Sn2B", "space_group": "Fm-3m", "property": "a calculation that gave no result", "of": {"calculation": "magnetocrystalline anisotropy", "settings": {"functional": "r2SCAN", "self-consistent": false}}, "method": {"name": "magnetocrystalline anisotropy, for the crystal as relaxed in r²SCAN", "program": "dft"}, "caution": "The crystal's structure or ground state is in some doubt; see the notes after the results.", "structure": {"cell": {"a": 9.167}, "sites": [["Sc", "24e", 0.2493, 0, 0], ["Sn", "8c", 0.25, 0.25, 0.25], ["B", "4a", 0, 0, 0]], "relaxed_in": "r²SCAN", "starting_structure": "a calculated one from the Alexandria database"}, "ground_state": {"method": "r²SCAN", "program": "dft", "energy_above_hull_meV_per_atom": 15, "magnetic_order": "ferromagnetic"}, "notes_on_the_results": {"notes": ["No orbital moments are given, since the spins' response to spin–orbit coupling could not be solved. By its cubic symmetry the crystal has no anisotropy of second order.", "The remaining notes are on the crystal's structure and ground state.", "DFT often gives a metal weak moments that the real one lacks, so this one's may not be real."]}, "run_times": {"this_calculation": ["r²SCAN single point with force-theorem magnetic anisotropy, stopped by an error (9 atoms, 6×6×6 k-mesh, spin-polarised): 16 s on 16 vCPUs (AMD EPYC)."]}}